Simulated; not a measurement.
{"formula": "Ca5YS6", "space_group": "C2/m", "property": "Bader charges", "method": {"name": "r²SCAN, with Bader's analysis of the density", "program": "our DFT code", "known_error": "In our tests on over 100 crystals, our DFT code's and VASP's mean charges of an element differed by 0.01 e in the median, and by about 0.3 e at most, in perchlorates, where our DFT code's match a calculation with all the electrons."}, "notes": ["A Bader charge is not an oxidation state: in a salt it's usually smaller, and in an alloy it also counts how the atoms share the space.", "Our own script averages the atoms' charges, and gives any maximum of the density on a bond between two like atoms of a non-metal or metalloid to those atoms.", "Electrons between the atoms, as in an electride, count as an atom's unless the density has a maximum there."], "values": {"mean_charges_e": {"Ca": 1.48, "Y": 1.93, "S": -1.55}, "mean_basin_volumes_Å3": {"Ca": 13.3, "Y": 15.1, "S": 31.6}}, "structure": {"cell": {"a": 6.924, "b": 11.99, "c": 6.921, "beta": 109.47}, "sites": [["Ca", "2a", 0, 0, 0], ["Ca", "4g", 0, 0.3319, 0], ["Ca", "4h", 0, 0.1665, 0.5], ["Y", "2d", 0, 0.5, 0.5], ["S", "4i", 0.2548, 0, 0.747], ["S", "8j", 0.2461, 0.3361, 0.7467]], "relaxed_in": "r²SCAN", "starting_structure": "a calculated one from the Alexandria database"}, "ground_state": {"method": "r²SCAN", "program": "our DFT code", "energy_above_hull_meV_per_atom": 13, "magnetic_order": "none"}, "notes_on_the_results": {"notes": ["The remaining notes are on the crystal's structure and ground state.", "The ground state's Fermi level lies about 0.7 eV above a gap of about 2.5 eV, with 1 electron between them for every 12 atoms."]}, "run_times": {"this_property": ["Our DFT code, r²SCAN single point with Bader charges (12 atoms, 7×7×7 k-mesh): 11 s on 16 vCPUs (AMD EPYC)."]}}